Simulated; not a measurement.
{"step": "Rh(CH3CH(CH2)CH3)F* → Rh(CH3CH(CH2)CH3)* + F*", "abbreviations": {"CH3CH(CH2)CH3": "isobutyl, C4H9"}, "face": "RhAl(110)", "about": "Part of a network of reactions for the thermal atomic layer deposition of RhAl on itself. The slab was cut from the crystal at rev-vdW-DF2's lattice (a = 2.990 Å), and is 6.4 Å thick, with its lowest 50% of atoms held and Al and Rh outermost. In rev-vdW-DF2 it had the lowest surface energy of 8 endings of 5 low-index faces that aren't polar, each in its smallest cell, at chemical potentials midway between those of the film's equilibria with its two neighbouring solids. In rev-vdW-DF2's tests of this slab with Cl, CO and an adatom, a finer k-mesh than the energies' moved an energy of adsorption by up to 0.04 eV (2.3%), a wider cell (where the site was the same) by 0.009 eV (0.5%), and more held layers by 0.06 eV (3.7%), where the percentages are of those energies' mean size.", "method": "Plane-wave PAW DFT in our DFT code. rev-vdW-DF2 made the structures and vibrations, from starts that learned potentials proposed, and r²SCAN+rVV10, optB88-vdW and RPBE are single points on those structures. optB88-vdW is close kin to rev-vdW-DF2, so their agreement shows little, and RPBE has no dispersion, so it binds large fragments too weakly. A star marks what is adsorbed. Each fragment is alone in its cell on a clean face, where a film that grows is crowded and rough. Energies are electronic, with no zero-point energy unless they say so. The slab is Al32Rh32, with its lowest 32 atoms held, in a cell of 1.01 nm² by 25 Å, with a dipole correction. Its k-mesh is 2×2 shifted for structures and 3×3 for energies, which are extrapolated from a Gaussian smearing of 0.2 eV. Each energy had a search for lower electronic states. rev-vdW-DF2's also tested for a magnet, and the other methods have spin only where it found one. Wavenumbers are with the slab held still, so by the reduced mass the stretch of a bond to one of its atoms is too low, by up to about half where that atom is much the lighter. Reactants and products are each at their lowest found, and apart, from runs that aren't among those timed here. Atoms count as bonded within 1.22 times the sum of their covalent radii plus 0.1 Å, and hollows of different stacking aren't told apart.", "search": "The learned potential PET-MAD began 18 scans and 40 guesses with the bonds half made, and refined the lowest, which it also tried at 24 other places. Another learned potential climbed from 32 copies of the lowest tops. DFT tried 4 of the lowest paths, and a lower one may exist. Moves between sites and conformers are taken to be faster than the step. One calculator jumped between all these structures, which is the likely cause of any warning on its trajectory's energy.", "known_errors": ["Against 15 barriers of small molecules on Ru, Rh, Ir and NiAl, derived from measurements (three are those of functionals that match molecular beams, one of them RPBE), the mean absolute error was 0.41 eV (46% of the mean size) in rev-vdW-DF2, 0.50 (55%) in r²SCAN+rVV10, 0.35 (39%) in optB88-vdW and 0.16 (18%) in RPBE. On average rev-vdW-DF2 put the 7 from the gas 0.56 eV (77%) too low, the 5 splittings on the surface 0.29 eV (31%) too low and the 3 recombinations 0.28 eV (22%) too high. In rev-vdW-DF2, 29 differences between them of over 0.2 eV (0.87 on average) were 58% off, and 86% had the right sign. So rev-vdW-DF2 missed our pass mark (0.2 eV and 25%, with differences under 50% off and 85% right in sign). RPBE met it. Trends between faces are barely tested. No measured case had a halogen, a precursor or a large ligand, or was on Mo or a silicide.", "In all 26 whole reactions that were checked against tabulated enthalpies (of metal halides, carbonyls and RuO₄), all four methods put the way from the gaseous precursor to the film too far uphill, by a mean 1.6 to 1.9 eV a molecule (47% to 57% of the mean size). Their spread doesn't show this error, and how it's shared among the steps is unknown.", "A random 162 steps were searched again on PET-MAD alone, about three times as hard and from another seed. In rev-vdW-DF2 its top was over 0.1 eV lower (about 14% of a typical barrier) in 24, and that much higher in 11. Only 10 of the lower ones were converged saddles that lead to the products, and those were at most 0.5 eV lower.", "As a test of the program alone, VASP made r²SCAN+rVV10 single points on the same structures for 1099 steps of smaller fragments without spin. Its barriers differed from our DFT code's by a mean 0.004 eV (0.6% of their mean size), and by at most 0.03."], "outcome": "The top is a saddle that was converged on DFT's forces, with a negative curvature along its mode. DFT relaxations from its two sides gave the structures before and after it. Those could stop at 0.05 eV/Å, so either may be a shelf and no true minimum.", "top_above_the_reactants_eV": {"rev-vdW-DF2": 0.22, "r²SCAN+rVV10": 0.28, "optB88-vdW": 0.24, "RPBE": 0.05, "range": "0.23 eV, 116% of their mean size (0.06 eV without RPBE)"}, "reaction_energy_eV": {"rev-vdW-DF2": -0.33, "r²SCAN+rVV10": -0.22, "optB88-vdW": -0.34, "RPBE": -0.59, "range": "0.37 eV, 100% of their mean size (0.12 eV without RPBE)", "signs": "agree"}, "rates": {"about": "By transition-state theory, at kT/h over the highest in free energy of the top and the two sides, with no tunnelling, diffusion or count of equivalent paths. Where two fragments meet, a constant is per site, and is to be multiplied by both coverages. The adsorbate's atoms vibrate harmonically on a rigid slab, with imaginary modes and those under 50 cm⁻¹ raised to that, which understates the entropy of what is loosely bound.", "°C": [200, 300, 400], "forward": {"rev-vdW-DF2_zero_point_change_to_the_top_eV": 0.01, "rev-vdW-DF2_prefactor_over_the_top_at_300_°C_per_s": "6.8e+12", "log10_rate_constant_per_s": {"rev-vdW-DF2": [10.4, 10.8, 11.1], "r²SCAN+rVV10": [9.7, 10.3, 10.7], "optB88-vdW": [10.2, 10.7, 11.0], "RPBE": [12.2, 12.4, 12.4], "range": [2.5, 2.1, 1.7], "range_without_RPBE": [0.7, 0.5, 0.4]}}, "backward": {"rev-vdW-DF2_zero_point_change_to_the_top_eV": 0.01, "rev-vdW-DF2_prefactor_over_the_top_at_300_°C_per_s": "9.5e+11", "log10_rate_constant_per_s": {"rev-vdW-DF2": [5.9, 7.0, 7.7], "r²SCAN+rVV10": [6.5, 7.5, 8.1], "optB88-vdW": [5.7, 6.8, 7.6], "RPBE": [5.0, 6.2, 7.1], "range": [1.5, 1.3, 1.0], "range_without_RPBE": [0.8, 0.7, 0.5]}}}, "in_rev-vdW-DF2": {"apart": {"Rh(CH3CH(CH2)CH3)F*": "Rh to 2 Al and 2 Rh; F to 1 Al", "Rh(CH3CH(CH2)CH3)*": "Rh to 2 Al and 2 Rh", "F*": "F to 1 Al"}, "along_the_path": {"before": {"eV_against_the_top_on_the_structures_mesh": -0.18, "parting_Rh1–F15_Å": 2.2, "bonded": "Rh to 2 Al and 2 Rh; F to 1 Al"}, "top": {"eV_against_the_top_on_the_structures_mesh": 0.0, "parting_Rh1–F15_Å": 2.76, "bonded": "Rh to 2 Al and 1 Rh; F to 1 Al"}, "after": {"eV_against_the_top_on_the_structures_mesh": -0.56, "parting_Rh1–F15_Å": 4.15, "bonded": "Rh to 2 Al and 1 Rh; F to 1 Al"}}, "at_the_top": {"bonds_to_the_slab_Å": {"Rh1–Al(s)": [2.38, 2.51], "Rh1–Rh(s)": [2.66], "F15–Al(s)": [1.84]}, "own_bonds_Å": {"Rh1–C2": 2.04, "Rh1–C5": 2.39, "C2–C5": 1.5, "Rh1–H6": 1.86, "C5–H6": 1.18, "C5–C7": 1.53, "C5–C11": 1.53}, "bader_charge_e": -1.39, "bader_charges_e": {"Rh1": -0.53, "C2": -0.12, "C5": 0.02, "C7": 0.03, "C11": 0.03, "F15": -0.87}, "work_function_eV": {"clean": 5.05, "with_it": 4.15}, "d_band_centre_of_the_bonded_atoms_when_clean_eV": -1.61, "largest_move_of_a_slab_atom_Å": 0.13, "wavenumbers_cm-1": "116i 42 56 63 77 102 118 127 169 191 219 242 357 372 377 419 544 699 802 872 945 954 959 990 1086 1095 1189 1206 1347 1365 1405 1426 1434 1436 1449 1473 2151 2913 2932 2938 2994 3000 3006 3009 3016", "structure_Å": "Rh1 0.00 0.00 1.81; C2 1.59 0.77 2.84; H3 1.25 1.74 3.24; H4 2.57 0.85 2.34; C5 1.39 -0.43 3.70; H6 0.60 -1.13 3.17; C7 0.78 -0.13 5.08; H8 -0.11 0.52 4.98; H9 0.48 -1.05 5.59; H10 1.52 0.40 5.70; C11 2.61 -1.36 3.78; H12 3.41 -0.85 4.34; H13 2.36 -2.30 4.29; H14 2.98 -1.59 2.78; F15 -1.70 -2.15 1.49; Al(s) 1.13 0.93 -0.06; Al(s) -0.65 -1.67 0.06; Rh(s) -1.52 0.92 -0.16"}}, "run_times": ["a search for a fragment's poses with the learned potential PET-MAD (79 atoms): 737 s on 16 vCPUs (AMD EPYC).", "a search for a step's saddles with the learned potential PET-MAD (79 atoms): 1,158 s on 16 vCPUs (AMD EPYC).", "rev-vdW-DF2 search for a saddle and its ends in our DFT code, with the learned potential PET-MAD choosing the steps (79 atoms): 1,205 s on 16 vCPUs (Intel Xeon).", "rev-vdW-DF2 relaxation of a slab in our DFT code (64 atoms): 21 s on 16 vCPUs (AMD EPYC).", "rev-vdW-DF2 single point on a slab in our DFT code, with a search for lower electronic states, 3 runs (64 to 79 atoms): 12 to 707 s each on 16 vCPUs (AMD EPYC, Intel Xeon).", "r²SCAN+rVV10 single point on a slab in our DFT code, with a search for lower electronic states, 2 runs (64 to 79 atoms): 72 to 126 s each on 16 vCPUs (AMD EPYC, Intel Xeon).", "optB88-vdW single point on a slab in our DFT code, with a search for lower electronic states, 2 runs (64 to 79 atoms): 21 to 56 s each on 16 vCPUs (AMD EPYC).", "RPBE single point on a slab in our DFT code, with a search for lower electronic states, 2 runs (64 to 79 atoms): 18 to 59 s each on 16 vCPUs (AMD EPYC, Intel Xeon).", "searches for saddles and their ends with a learned potential, and not DFT (79 atoms): 19 s on one shared H100.", "rev-vdW-DF2 force constants of an adsorbate by finite differences in our DFT code, 3 runs (79 atoms): 305 to 687 s each on 16 vCPUs (AMD EPYC, Intel Xeon)."]}